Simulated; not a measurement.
{"formula": "MnAl", "space_group": "P4/mmm", "property": "shifts of the vibrations at Γ with pressure", "method": {"name": "harmonic modes at Γ, from force constants by displacements in r²SCAN, in cells with 2% less and more volume, with the shape and atoms relaxed, in the same magnetic order", "program": "The DFT code, with our own scripts for the modes and their slopes", "known_error": "In our only test on a metal, Sb, the slope was nearly twice the measured one, while in 14 insulators without moments, half of 62 measured slopes, all under 10 cm⁻¹ per GPa, were met within 0.4."}, "notes": ["A Grüneisen parameter is −d ln ν/d ln V, and a slope is that times the frequency over the bulk modulus, both at zero pressure and 0 K.", "In our tests, two codes' Grüneisen parameters differed by up to 0.15 for lines above 170 cm⁻¹, and mostly by up to 0.4 for those from 90 to 150, and none under 90 was compared.", "The k-points can move a metal's low modes far: in our tests a denser mesh raised one by half in one metal, and made a large imaginary one real in another.", "The remaining notes are on the crystal's structure and ground state.", "r²SCAN can give a metal moments that are too large, or that the real one lacks, and can choose the wrong order.", "r²SCAN's large moments on Mn made several metals' volumes over 5% too large in our tests."], "caution": "Some of these results are doubtful; see the notes after them.", "structure": {"cell": {"a": 2.786, "c": 3.578}, "sites": [["Mn", "1a", 0, 0, 0], ["Al", "1d", 0.5, 0.5, 0.5]], "relaxed_in": "r²SCAN", "starting_structure": "a calculated one from the Materials Project"}, "values": {"highest_mode_slope_cm-1_per_GPa": 6.9, "highest_mode_gruneisen_parameter": 2.04, "least_gruneisen_parameter_of_modes_from_50_cm-1": 1.58, "modes": [{"frequency_cm-1": 285, "symmetry": "Eu", "allowed_in": "infrared", "gruneisen_parameter": 1.58, "slope_cm-1_per_GPa": 4.7, "kinetic_energy_and_motion": "Al 67%, Mn 33%"}, {"frequency_cm-1": 322, "symmetry": "A2u", "allowed_in": "infrared", "gruneisen_parameter": 2.04, "slope_cm-1_per_GPa": 6.9, "kinetic_energy_and_motion": "Al 67%, Mn 33%"}], "bulk_modulus_GPa": 95, "percent_change_of_axes_for_1_percent_of_volume": {"a": 0.25, "c": 0.51}}, "ground_state": {"method": "r²SCAN", "program": "dft", "energy_above_hull_meV_per_atom": 0, "magnetic_order": "antiferromagnetic"}, "notes_on_the_results": {"notes": ["If it's really a metal, free electrons largely hide the infrared lines.", "A separate calculation of its harmonic spectrum, by frozen waves, found no imaginary mode at its own wavevectors."]}, "run_times": {"this_property": ["r²SCAN relaxation in a fixed cell, 7 runs (4 atoms, 3,888 k-points, spin-polarised, 1 step): 6 to 11 s each on 16 vCPUs (AMD EPYC), summing to 50 s.", "r²SCAN finite-difference Γ-point phonons with their ground state, 3 runs (4 atoms, 3,888 k-points, spin-polarised): 80 s to 2.8 min each on 16 vCPUs, summing to 6.4 min.", "Together these used 1.9 vCPU-hours."]}}